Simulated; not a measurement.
{"formula": "BaSrAl2Si2", "space_group": "P-3m1", "property": "electric field gradients and quadrupole couplings", "method": {"name": "r²SCAN", "program": "dft", "known_error": "In our tests on 74 crystals, 83 quadrupole couplings of various elements lay typically 10% from the measured ones, and within 25% four times in five, though small ones can be far off."}, "notes": ["The gradients are for atoms at rest. Vzz is the tensor's principal value of largest size. A coupling is the size of eQVzz/h, for the isotope's tabulated quadrupole moment Q (Stone, IAEA, INDC(NDS)-0833, 2021)."], "caution": "Some of these results are doubtful; see the notes after them.", "structure": {"cell": {"a": 4.269, "c": 10.034}, "sites": [["Ba", "1a", 0, 0, 0], ["Sr", "1b", 0, 0, 0.5], ["Al", "2d", "1/3", "2/3", 0.2564], ["Si", "2d", "1/3", "2/3", 0.7343]], "relaxed_in": "r²SCAN", "starting_structure": "a calculated one from the Alexandria database"}, "values": {"sites": {"Ba": {"Vzz_1e21_V_per_m2": -2.36, "asymmetry": 0.0, "isotope": "137Ba", "quadrupole_coupling_size_MHz": 13.5, "highest_NQR_line_MHz": 6.74}, "Sr": {"Vzz_1e21_V_per_m2": 0.56, "asymmetry": 0.0, "isotope": "87Sr", "quadrupole_coupling_size_MHz": 4.12, "highest_NQR_line_MHz": 0.686}, "Al": {"Vzz_1e21_V_per_m2": 0.61, "asymmetry": 0.0, "Vzz_axis": "along c", "isotope": "27Al", "quadrupole_coupling_size_MHz": 2.16, "highest_NQR_line_MHz": 0.648}, "Si": {"Vzz_1e21_V_per_m2": 0.31, "asymmetry": 0.0}}}, "ground_state": {"method": "r²SCAN", "program": "dft", "energy_above_hull_meV_per_atom": 1, "magnetic_order": "none"}, "notes_on_the_results": {"notes": ["By Löwdin's projections, Al's p orbital along the axis of Vzz holds 0.84 electrons, and the two across it 0.69 each on average. These counts move charge from anions to cations, so they compare only between sites with like neighbours, and to about 0.03 electron. In our tests an imbalance of under 0.2 electron followed the gradient poorly.", "At Ba, Sr and Si, a coarser mesh of k-points may change the gradient by up to a quarter, or by 0.04 × 10²¹ V/m² where it is small."]}, "run_times": {"this_property": ["r²SCAN single point with electric field gradients (6 atoms, 2,888 k-points): 9 s on 16 vCPUs (AMD EPYC).", "r²SCAN single point with electric field gradients (6 atoms, 1,125 k-points): 13 s on 4 vCPUs (AMD EPYC).", "r²SCAN single point (6 atoms, 576 k-points): 9 s on 4 vCPUs (AMD EPYC).", "Together these used 3.9 vCPU-minutes."]}}